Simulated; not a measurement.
{"formula": "C8H12Cl4N4S2Zn", "space_group": "P-1", "property": "electric field gradients and quadrupole couplings", "method": {"name": "r²SCAN+rVV10", "program": "dft", "known_error": "In our tests on 74 crystals, 83 quadrupole couplings of various elements lay typically 10% from the measured ones, and within 25% four times in five, though small ones can be far off."}, "notes": ["The gradients are for atoms at rest. Vzz is the tensor's principal value of largest size. A coupling is the size of eQVzz/h, for the isotope's tabulated quadrupole moment Q (Stone, IAEA, INDC(NDS)-0833, 2021). A site's number counts its element's sites in the structure's order.", "Our tests had no ²H, and no ¹⁴N in a molecule. Where water or a CH₃, NH₃ or NH₄ group turns, a measured coupling is an average, and can be far smaller.", "The remaining notes are on the crystal's structure and ground state.", "In a crystal of molecules, the gap in r²SCAN+rVV10 was typically 35 to 45% narrower than by G₀W₀ in our tests."], "values": {"sites": {"Zn": {"Vzz_1e21_V_per_m2": -0.89, "asymmetry": 0.33, "isotope": "67Zn", "quadrupole_coupling_size_MHz": 2.62, "highest_NQR_line_MHz": 0.77}, "C1": {"Vzz_1e21_V_per_m2": 1.57, "asymmetry": 0.52}, "C2": {"Vzz_1e21_V_per_m2": -2.19, "asymmetry": 0.48}, "C3": {"Vzz_1e21_V_per_m2": 2.13, "asymmetry": 0.53}, "C4": {"Vzz_1e21_V_per_m2": 1.43, "asymmetry": 0.14}, "C5": {"Vzz_1e21_V_per_m2": 1.48, "asymmetry": 0.42}, "C6": {"Vzz_1e21_V_per_m2": 2.13, "asymmetry": 0.56}, "C7": {"Vzz_1e21_V_per_m2": 1.54, "asymmetry": 0.58}, "C8": {"Vzz_1e21_V_per_m2": -2.25, "asymmetry": 0.45}, "N1": {"Vzz_1e21_V_per_m2": -6.63, "asymmetry": 0.3, "isotope": "14N", "quadrupole_coupling_size_MHz": 3.28, "highest_NQR_line_MHz": 2.7}, "N2": {"Vzz_1e21_V_per_m2": -7.52, "asymmetry": 0.44, "isotope": "14N", "quadrupole_coupling_size_MHz": 3.72, "highest_NQR_line_MHz": 3.2}, "N3": {"Vzz_1e21_V_per_m2": -7.75, "asymmetry": 0.42, "isotope": "14N", "quadrupole_coupling_size_MHz": 3.83, "highest_NQR_line_MHz": 3.27}, "N4": {"Vzz_1e21_V_per_m2": -6.66, "asymmetry": 0.29, "isotope": "14N", "quadrupole_coupling_size_MHz": 3.29, "highest_NQR_line_MHz": 2.71}, "H1": {"Vzz_1e21_V_per_m2": 3.28, "asymmetry": 0.18, "isotope": "2H", "quadrupole_coupling_size_MHz": 0.226, "highest_NQR_line_MHz": 0.18}, "H2": {"Vzz_1e21_V_per_m2": 3.25, "asymmetry": 0.2, "isotope": "2H", "quadrupole_coupling_size_MHz": 0.224, "highest_NQR_line_MHz": 0.179}, "H3": {"Vzz_1e21_V_per_m2": 2.77, "asymmetry": 0.06, "isotope": "2H", "quadrupole_coupling_size_MHz": 0.191, "highest_NQR_line_MHz": 0.146}, "H4": {"Vzz_1e21_V_per_m2": 2.77, "asymmetry": 0.06, "isotope": "2H", "quadrupole_coupling_size_MHz": 0.192, "highest_NQR_line_MHz": 0.147}, "H5": {"Vzz_1e21_V_per_m2": 2.77, "asymmetry": 0.05, "isotope": "2H", "quadrupole_coupling_size_MHz": 0.191, "highest_NQR_line_MHz": 0.146}, "H6": {"Vzz_1e21_V_per_m2": 3.16, "asymmetry": 0.18, "isotope": "2H", "quadrupole_coupling_size_MHz": 0.218, "highest_NQR_line_MHz": 0.173}, "H7": {"Vzz_1e21_V_per_m2": 3.01, "asymmetry": 0.2, "isotope": "2H", "quadrupole_coupling_size_MHz": 0.208, "highest_NQR_line_MHz": 0.166}, "H8": {"Vzz_1e21_V_per_m2": 2.78, "asymmetry": 0.05, "isotope": "2H", "quadrupole_coupling_size_MHz": 0.192, "highest_NQR_line_MHz": 0.147}, "H9": {"Vzz_1e21_V_per_m2": 3.33, "asymmetry": 0.19, "isotope": "2H", "quadrupole_coupling_size_MHz": 0.23, "highest_NQR_line_MHz": 0.184}, "H10": {"Vzz_1e21_V_per_m2": 2.8, "asymmetry": 0.06, "isotope": "2H", "quadrupole_coupling_size_MHz": 0.194, "highest_NQR_line_MHz": 0.148}, "H11": {"Vzz_1e21_V_per_m2": 2.84, "asymmetry": 0.04, "isotope": "2H", "quadrupole_coupling_size_MHz": 0.196, "highest_NQR_line_MHz": 0.149}, "H12": {"Vzz_1e21_V_per_m2": 3.24, "asymmetry": 0.18, "isotope": "2H", "quadrupole_coupling_size_MHz": 0.224, "highest_NQR_line_MHz": 0.178}, "S1": {"Vzz_1e21_V_per_m2": 18.8, "asymmetry": 0.74, "isotope": "33S", "quadrupole_coupling_size_MHz": 31.6, "highest_NQR_line_MHz": 17.2}, "S2": {"Vzz_1e21_V_per_m2": 18.8, "asymmetry": 0.75, "isotope": "33S", "quadrupole_coupling_size_MHz": 31.6, "highest_NQR_line_MHz": 17.2}, "Cl1": {"Vzz_1e21_V_per_m2": 9.38, "asymmetry": 0.38, "Vzz_axis": "towards a neighbouring Zn", "isotope": "35Cl", "quadrupole_coupling_size_MHz": 18.5, "highest_NQR_line_MHz": 9.48}, "Cl2": {"Vzz_1e21_V_per_m2": 9.51, "asymmetry": 0.2, "Vzz_axis": "towards a neighbouring Zn", "isotope": "35Cl", "quadrupole_coupling_size_MHz": 18.8, "highest_NQR_line_MHz": 9.46}, "Cl3": {"Vzz_1e21_V_per_m2": 8.69, "asymmetry": 0.38, "Vzz_axis": "towards a neighbouring Zn", "isotope": "35Cl", "quadrupole_coupling_size_MHz": 17.2, "highest_NQR_line_MHz": 8.78}, "Cl4": {"Vzz_1e21_V_per_m2": 9.01, "asymmetry": 0.54, "Vzz_axis": "towards a neighbouring Zn", "isotope": "35Cl", "quadrupole_coupling_size_MHz": 17.8, "highest_NQR_line_MHz": 9.33}}}, "structure": {"cell": {"a": 8.863, "b": 9.463, "c": 11.675, "alpha": 66.02, "beta": 89.13, "gamma": 61.8}, "sites": [["Zn", "2i", 0.2229, 0.1308, 0.2425], ["C", "2i", 0.1179, 0.2724, 0.7925], ["C", "2i", 0.1287, 0.6427, 0.3666], ["C", "2i", 0.1777, 0.6094, 0.2659], ["C", "2i", 0.2381, 0.6237, 0.4726], ["C", "2i", 0.3374, 0.788, 0.0473], ["C", "2i", 0.3556, 0.5267, 0.2467], ["C", "2i", 0.3664, 0.7175, 0.6961], ["C", "2i", 0.4228, 0.6006, 0.1511], ["N", "2i", 0.0372, 0.6605, 0.176], ["N", "2i", 0.2303, 0.8809, 0.6293], ["N", "2i", 0.27, 0.2159, 0.8614], ["N", "2i", 0.4764, 0.3483, 0.3329], ["H", "2i", 0.0552, 0.6332, 0.0992], ["H", "2i", 0.1232, 0.9177, 0.6685], ["H", "2i", 0.1781, 0.7488, 0.481], ["H", "2i", 0.1985, 0.8601, 0.0468], ["H", "2i", 0.2539, 0.5167, 0.5652], ["H", "2i", 0.2362, 0.9785, 0.5515], ["H", "2i", 0.2733, 0.2461, 0.936], ["H", "2i", 0.3516, 0.7925, 0.9531], ["H", "2i", 0.376, 0.1788, 0.8214], ["H", "2i", 0.3665, 0.5957, 0.4515], ["H", "2i", 0.3946, 0.8609, 0.0622], ["H", "2i", 0.4465, 0.2749, 0.4113], ["S", "2i", 0.0967, 0.2678, 0.6479], ["S", "2i", 0.3598, 0.5579, 0.8338], ["Cl", "2i", 0.0221, 0.0924, 0.1643], ["Cl", "2i", 0.1202, 0.2472, 0.3807], ["Cl", "2i", 0.2698, 0.3323, 0.0823], ["Cl", "2i", 0.4816, 0.8661, 0.345]], "relaxed_in": "r²SCAN+rVV10", "starting_structure": "a measured one from the Crystallography Open Database"}, "ground_state": {"method": "r²SCAN+rVV10", "program": "dft", "energy_above_hull_meV_per_atom": 169, "magnetic_order": "none"}, "notes_on_the_results": {"notes": ["By Löwdin's projections, Cl1's p orbital along the axis of Vzz holds 1.82 electrons, and the two across it 1.94 each on average; Cl2's p orbital along the axis of Vzz holds 1.82 electrons, and the two across it 1.95 each on average; Cl4's p orbital along the axis of Vzz holds 1.82 electrons, and the two across it 1.95 each on average. These counts move charge from anions to cations, so they compare only between sites with like neighbours, and to about 0.03 electron. In our tests an imbalance of under 0.2 electron followed the gradient poorly."]}, "run_times": {"this_property": ["r²SCAN+rVV10 single point with electric field gradients (62 atoms, 60 k-points): 42 s on 16 vCPUs (Intel Xeon).", "r²SCAN+rVV10 single point (62 atoms, 60 k-points): 40 s on 16 vCPUs (AMD EPYC).", "Together these used 22 vCPU-minutes."]}}